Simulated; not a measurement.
{"formula": "Nb4V2Si5", "space_group": "Ibam", "property": "vacancy", "of": {"defect": "V vacancy", "charge": 0}, "method": {"name": "r²SCAN supercell, relaxed in a fixed cell", "program": "dft", "known_error": "In 25 pure metals the vacancy's energy was 0.3 eV from the measured one on average and up to 1.1 eV off; no alloy or metallic compound was checked, and of magnetic compounds only two oxides, whose O vacancies were 0.3 and 0.9 eV too high."}, "structure": {"cell": {"a": 7.859, "b": 16.395, "c": 4.986}, "sites": [["Nb", "8j", 0.1143, 0.1436, 0], ["Nb", "8j", 0.2453, 0.4359, 0], ["V", "8g", 0, 0.3088, 0.25], ["Si", "4a", 0, 0, 0.25], ["Si", "8j", 0.0831, 0.5671, 0], ["Si", "8j", 0.2055, 0.7826, 0]], "relaxed_in": "r²SCAN", "starting_structure": "a calculated one from the Materials Project"}, "values": {"formation_energy_with_its_atom_put_in_its_element_eV": null, "element_as": null, "change_of_net_moment_muB": null}, "ground_state": {"method": "r²SCAN", "program": "dft", "energy_above_hull_meV_per_atom": 0, "magnetic_order": "none"}, "notes_on_the_results": {"notes": ["Its energy isn't settled. It changes the moments of atoms over 5.0 Å away by up to 0.4 μB, so either its own holes or electrons have settled far from it, or the whole supercell has turned magnetic. In a supercell of 66 atoms that repeats every 9.3 Å, the calculation gave 2.35 eV for the vacancy, against bcc V (space group Im-3m). The cell's net moment changed by 1.00 μB. A lone vacancy's energy in this crystal may be very different, so nothing here counts as a value. A learned potential (PET-OMat) gave DFT its first guess."]}, "run_times": {"this_property": ["The learned potential PET-OMat, relaxations of a supercell with a vacancy (65 atoms, 1 defect position): 23 s on 16 vCPUs (AMD EPYC).", "r²SCAN relaxation in a fixed cell, 3 runs (18 k-points): from 73 s (65 atoms, 6 steps) to 3.0 min (65 atoms, spin-polarised, 5 steps) on 16 vCPUs (Intel Xeon), summing to 5.8 min.", "r²SCAN single point, 5 runs: from 1.9 min (65 atoms, 18 k-points, spin-polarised) to 15 min (65 atoms, 168 k-points, spin-polarised) on 16 vCPUs (Intel Xeon), summing to 23 min.", "r²SCAN single point (22 atoms, 54 k-points): 22 s on 4 vCPUs (Intel Xeon).", "Together these used 7.9 vCPU-hours.", "Its runs, timed or not, include those on the perfect crystal, but not any shared ones behind its element's energy."]}}